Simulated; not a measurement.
{"formula": "Sr2CuNSe", "space_group": "P4/mmm", "property": "Bader charges", "method": {"name": "r²SCAN, with Bader's analysis of the density", "program": "our DFT code", "known_error": "In our tests on over 100 crystals, our DFT code's and VASP's mean charges of an element differed by 0.01 e in the median, and by about 0.3 e at most, in perchlorates, where our DFT code's match a calculation with all the electrons."}, "notes": ["A Bader charge is not an oxidation state: in a salt it's usually smaller, and in an alloy it also counts how the atoms share the space.", "Our own script averages the atoms' charges, and gives any maximum of the density on a bond between two like atoms of a non-metal or metalloid to those atoms.", "The remaining notes are on the crystal's structure and ground state.", "r²SCAN puts Cu's and Ag's filled d levels too high, so such a compound's gap is typically 0.6 to 1.1 eV too narrow, and can close."], "structure": {"cell": {"a": 5.295, "c": 3.774}, "sites": [["Sr", "2e", 0, 0.5, 0.5], ["Cu", "1a", 0, 0, 0], ["N", "1b", 0, 0, 0.5], ["Se", "1c", 0.5, 0.5, 0]], "relaxed_in": "r²SCAN", "starting_structure": "a calculated one from the Alexandria database"}, "values": {"mean_charges_e": {"Sr": 1.46, "Cu": 0.23, "N": -1.68, "Se": -1.47}, "mean_basin_volumes_Å3": {"Sr": 18.4, "Cu": 18.0, "N": 15.7, "Se": 35.3}}, "ground_state": {"method": "r²SCAN", "program": "our DFT code", "energy_above_hull_meV_per_atom": 98, "magnetic_order": "none"}, "run_times": {"this_property": ["Our DFT code, r²SCAN single point with Bader charges (5 atoms, 350 k-points): 14 s on 4 vCPUs (Intel Xeon)."]}}